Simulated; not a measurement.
{"formula": "KGaGe", "space_group": "P-6m2", "property": "relaxed structure and formation energy", "method": {"name": "r²SCAN", "program": "dft", "known_error": "On alloys and other crystals with few anions or none in our tests, it missed measured formation enthalpies by 0.05 eV per atom and volumes by 1.5% on average. Its competing phases and elements may have used any of our builds. Put on one zero, their energies agreed within 0.13 meV per atom in nine of ten, but about one magnetic run in fifty ended in another state."}, "notes": ["A learned potential took the relaxation's first steps, and DFT finished it. No distortion of lower symmetry was looked for, except any that an order of spins or orbitals brings, so the crystal may be unstable against one.", "The hull is built from a list of measured and predicted phases of these elements, in the same method. Most of those were relaxed by a learned potential and then loosely by DFT, which in a few left the potential's cell as it was.", "The formation energy is relative to bcc K, α-Ga and diamond Ge."], "caution": "Some of these results are doubtful; see the notes after them.", "structure": {"cell": {"a": 4.215, "c": 5.45}, "sites": [["K", "1a", 0, 0, 0], ["Ga", "1d", "1/3", "2/3", 0.5], ["Ge", "1f", "2/3", "1/3", 0.5]], "relaxed_in": "r²SCAN", "before_relaxation": {"source": "a calculated one from the Alexandria database", "space_group": "P-6m2", "cell": {"a": 4.281, "c": 5.499}, "sites": [["K", "1a", 0, 0, 0], ["Ga", "1d", "1/3", "2/3", 0.5], ["Ge", "1f", "2/3", "1/3", 0.5]]}}, "values": {"formation_energy_eV_per_atom": -0.287, "energy_above_hull_meV_per_atom": 0, "cohesive_energy_eV_per_atom": 2.81, "band_gap_eV": 0.32, "gap_is_direct": false, "least_direct_gap_eV": 0.62, "density_g_per_cm3": 3.59, "volume_Å3_per_atom": 27.94, "magnetic_order": "none", "dimensions_of_bonding": 3, "is_polar": false, "nearest_neighbours_Å": {"Ga–Ge": 2.43, "K–Ga": 3.65}, "neighbours": {"K": "6 Ga at 3.65 Å, 6 Ge at 3.65 Å and 6 K at 4.21 Å", "Ga": "3 Ge at 2.43 Å and 6 K at 3.65 Å", "Ge": "3 Ga at 2.43 Å and 6 K at 3.65 Å"}, "lowest_mixture_of_other_formulas": [{"formula": "KGe", "space_group": "P-43n", "share_of_atoms": 0.482, "formation_energy_eV_per_atom": -0.29, "structure_is_from": "the Materials Project"}, {"formula": "K3Ga13", "space_group": "Cmcm", "share_of_atoms": 0.393, "formation_energy_eV_per_atom": -0.215, "structure_is_from": "the Materials Project"}, {"formula": "K4Ga3Ge20", "space_group": "Pm-3n", "share_of_atoms": 0.124, "formation_energy_eV_per_atom": -0.186, "structure_is_by_analogy": true}], "energy_above_that_mixture_meV_per_atom": -40}, "notes_on_the_results": {"notes": ["With a gap as narrow as this crystal's, r²SCAN can put the wrong valley lowest, as it does in Ge.", "Another structure of this formula, one from OQMD in space group P6_3/mmc, lies 3 meV per atom below the crystal, which counts as a tie, and has nearly the same volume.", "No moments survive from a start with parallel spins.", "The band gap is indirect, from A to H. The least direct gap lies at Γ.", "In r²SCAN, a gap as narrow as this crystal's is often half the real one, or less."]}, "run_times": {"relaxation_and_ground_state": ["The learned potential PET-MAD, first guess at the structure, which DFT may not use (3 atoms): 10 s on 4 vCPUs (Intel Xeon).", "r²SCAN single point, 2 runs (3 atoms): 6 s (567 k-points) and 9 s (180 k-points, spin-polarised) on 4 vCPUs (Intel Xeon).", "r²SCAN relaxation (3 atoms, 294 k-points, 5 steps): 8 s on 4 vCPUs (Intel Xeon).", "r²SCAN single point with band energies, 2 runs (3 atoms, 384 k-points): 6 s (bands at 20 k-points) and 7 s (bands at 148 k-points) on 4 vCPUs (Intel Xeon).", "Together these used 3.1 vCPU-minutes."]}}